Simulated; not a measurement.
{"formula": "NaBa2AcSe4", "space_group": "P2/m", "property": "spin–orbit splittings at the band edges", "method": {"name": "r²SCAN with spin–orbit coupling", "program": "dft", "known_error": "In our tests on 11 semiconductors with no atom heavier than tellurium, r²SCAN's split-off energies were typically 5% under the measured ones (in Carrier and Wei, arXiv:cond-mat/0403409), while its gaps are usually too narrow, and its spin splittings have had only one test against measurement (Sakano et al., arXiv:1205.3005)."}, "notes": ["The bands, and so the gap, were made self-consistent with spin–orbit coupling, with no atom moved.", "The crystal has an inversion, which with time reversal keeps every level twofold, so no band's spins are split.", "The remaining notes are on the crystal's structure and ground state.", "The gap in r²SCAN+rVV10 is typically 20 to 30% too narrow, by our tests."], "structure": {"cell": {"a": 7.781, "b": 4.578, "c": 7.864, "beta": 108.97}, "sites": [["Na", "1a", 0, 0, 0], ["Ba", "1f", 0, 0.5, 0.5], ["Ba", "1g", 0.5, 0, 0.5], ["Ac", "1e", 0.5, 0.5, 0], ["Se", "2m", 0.2566, 0, 0.7669], ["Se", "2n", 0.2527, 0.5, 0.2387]], "relaxed_in": "r²SCAN+rVV10", "starting_structure": "a calculated one from the Alexandria database"}, "values": {"r²SCAN_gap_without_the_coupling_eV": 1.86, "r²SCAN_gap_with_the_coupling_eV": 1.77, "valence_top_at": "Γ", "conduction_bottom_at": "Γ", "valence_spin_splitting_meV": 0, "valence_spin_splitting_coefficient_α_eV_Å": 0, "conduction_spin_splitting_meV": 0, "conduction_spin_splitting_coefficient_α_eV_Å": 0}, "ground_state": {"method": "r²SCAN+rVV10", "program": "dft", "energy_above_hull_meV_per_atom": 32, "magnetic_order": "none"}, "notes_on_the_results": {"notes": ["Without the coupling, neither edge is a threefold level that lies clear of the other bands, so no split-off energy is given."]}, "run_times": {"this_property": ["r²SCAN single point, 2 runs (8 atoms): 27 s (32 k-points) and 53 s (128 k-points) on 4 vCPUs (Intel Xeon).", "r²SCAN single point with band energies, 2 runs (8 atoms, 32 k-points): 22 s (bands at 14 k-points) and 72 s (bands at 95 k-points) on 4 vCPUs (Intel Xeon).", "r²SCAN+SOC single point with band energies (8 atoms, 32 k-points, with a search for the band edges over many further k-points): 4.8 min on 16 vCPUs (Intel Xeon).", "Together these used 88 vCPU-minutes."]}}